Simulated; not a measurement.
{"formula": "Gd2(C3H2O6)3·6H2O", "space_group": "R32", "property": "band gap and magnetic moments under pressure", "method": {"name": "r²SCAN+rVV10, from cells of slightly less and more volume with the shape and atoms relaxed, at 0 K", "program": "dft", "known_error": "In our tests of r²SCAN on nine mostly stiff crystals without moments, the gap's dE/d ln V was on average 1.0 eV from the measured one and its dE/dP 7 meV per GPa, though a soft crystal's error per GPa can be many times that, and those tests say nothing of a magnet's slopes."}, "notes": ["Its molecules, chains or layers are only weakly bound to one another, so the modulus, and any slope per GPa, is rough.", "The remaining notes are on the crystal's structure and ground state.", "The gap in r²SCAN+rVV10 is typically 20 to 30% too narrow, by our tests.", "r²SCAN+rVV10 can choose the wrong magnetic order, or give one to a crystal that really has none."], "caution": "Some of these results are doubtful; see the notes after them.", "structure": {"cell": {"a": 9.603, "c": 20.414}, "sites": [["Gd", "6c", 0, 0, 0.2322], ["H", "18f", 0.0282, 0.835, 0.6447], ["H", "18f", 0.0707, 0.5646, 0.7907], ["H", "18f", 0.0868, 0.8424, 0.8704], ["C", "9d", 0.4648, 0, 0], ["C", "18f", 0.0221, 0.3785, 0.0604], ["O", "18f", 0.0133, 0.8317, 0.151], ["O", "18f", 0.0377, 0.2702, 0.7613], ["O", "18f", 0.058, 0.4903, 0.2641], ["O", "18f", 0.0541, 0.856, 0.3193]], "relaxed_in": "r²SCAN+rVV10", "starting_structure": "a measured one from the Crystallography Open Database"}, "values": {"gap_slope_with_pressure_meV_per_GPa": null, "gap_slope_with_log_volume_eV": null, "least_direct_gap_slope_with_log_volume_eV": null, "log_moment_slope_with_log_volume": 0.01, "hydrostatic_bulk_modulus_GPa": 40.0}, "ground_state": {"method": "r²SCAN+rVV10", "program": "dft", "energy_above_hull_meV_per_atom": 65, "band_gap_eV": 4.39, "magnetic_order": "ferromagnetic", "kind_of_order_is_decided_in_this_method": false}, "notes_on_the_results": {"notes": ["With 2% less and more volume (steps of 0.02 in ln V), and the shape and atoms relaxed, in the same magnetic order, the pressure changes by +0.81 and −0.80 GPa, which is a bulk modulus of 40.0 GPa. Each 1% of volume changes a by 0.19% and c by 0.62%.", "The r²SCAN+rVV10 gap changes by −13 meV when squeezed and by −6 meV when stretched. Those make no single slope. The squeezed side alone gives a dE/d ln V of 0.65 eV and the stretched side −0.32, and neither counts as a result.", "The least direct gap changes by −13 meV when squeezed and by −11 meV when stretched. Those make no single slope. The squeezed side alone gives a dE/d ln V of 0.65 eV and the stretched side −0.56, and neither counts as a result.", "The integral of the spin density's size, which is 0.27 μB per atom, changes by −0.01% when squeezed and by +0.01% when stretched, so d ln m/d ln V is 0.01. The net moment doesn't change.", "The remaining notes are on the crystal's structure and ground state.", "The magnetic order is undecided, since the lowest states are too close to rank with confidence.", "The gap depends on the order: in r²SCAN+rVV10 and on the same k-points, another state, with opposed spins and no net moment, has a gap that is 0.06 eV wider."]}, "run_times": {"this_property": ["r²SCAN+rVV10 relaxation in a fixed cell, 7 runs (53 atoms, 80 k-points, spin-polarised): from 44 s (1 step) to 2.4 min (8 steps) on 16 vCPUs (AMD EPYC), summing to 11 min.", "r²SCAN+rVV10 single point with band energies, 3 runs (53 atoms, 80 k-points, spin-polarised): from 49 s (bands at 26 k-points) to 72 s (bands at 27 k-points) on 16 vCPUs (AMD EPYC), summing to 2.8 min.", "Together these used 3.8 vCPU-hours."]}}